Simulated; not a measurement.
{"formula": "Cu6Zn8Ge", "space_group": "R-3", "property": "orbital make-up of the electronic states", "method": {"name": "r²SCAN, with Löwdin's projections of the states", "program": "our DFT code", "known_error": "In our tests on 61 crystals, our DFT code and VASP agreed within 0.05 eV on a centre and 1 point on a share nine times in ten, but another choice of orbitals often changes a share by 10 to 60% of itself, and typically moves a centre by 0.1 eV, or by 0.3 for an early metal's d and 0.7 for a metal's p."}, "notes": ["Our DFT code projects the states on free atoms' orbitals, made orthogonal by Löwdin's method, and our own script averages over energy, so counts and shares are approximate.", "A shell's centre is the mean energy of the middle 80% of its filled states, over all its element's atoms, and its marks are the means around their 10% and 90% points. Its count includes its share of the bonds, so a formally empty shell has one too.", "In our tests against measurement (in arXiv:1505.05245 and arXiv:2007.11150), r²SCAN put the d states of Zn and Cd 1.6 to 3.2 eV too high.", "Energies are from the Fermi level, and states are counted down to −12 eV, or −17 for Zn 3d, Ge 4s and Ge 4p. A shell may have gaps between its marks, so its centre is a mean and needn't be a level. Weight in a distant band can pull a mark far out, and the centre too.", "Densities of states are of both spins, and are converged to about 5%, except beside narrow peaks and in dips. Those at the Fermi level are averaged over about 0.1 eV, so beside a steep edge they take in its tail."], "caution": "Some of these results are doubtful; see the notes after them.", "values": {"filled_shells": {"Cu 3d": {"electrons_per_atom": 9.8, "centre_eV": -3.52, "lower_mark_eV": -4.7, "upper_mark_eV": -2.7}, "Zn 3d": {"electrons_per_atom": 10.0, "centre_eV": -7.41, "lower_mark_eV": -7.8, "upper_mark_eV": -6.8}, "Ge 4s": {"electrons_per_atom": 1.7, "centre_eV": -8.96, "lower_mark_eV": -11.0, "upper_mark_eV": -2.3}, "Ge 4p": {"electrons_per_atom": 3.6, "centre_eV": -3.86, "lower_mark_eV": -7.7, "upper_mark_eV": -0.7}}, "states_at_the_fermi_level_per_eV_per_atom": 0.26, "mean_states_per_eV_per_atom_in_ranges_from_the_fermi_level": {"−1.5 to 0 eV": 0.33, "−0.3 to 0 eV": 0.3, "0 to 0.3 eV": 0.24, "0 to 1.5 eV": 0.2}, "shares_at_the_fermi_level_percent": {"Cu 3d": 11, "Ge 4p": 9, "Ge 4s": 1, "Zn 3d": 1, "the rest": 77}, "states_at_the_fermi_level_per_eV_per_atom_of_its_element": {"Cu 3d": 0.068, "Zn 3d": 0.006, "Ge 4s": 0.051, "Ge 4p": 0.36}}, "structure": {"cell": {"a": 7.024, "c": 14.958}, "sites": [["Cu", "18f", 0.002, 0.3341, 0.621], ["Zn", "6c", 0, 0, 0.331], ["Zn", "18f", 0.0027, 0.659, 0.8774], ["Ge", "3a", 0, 0, 0]], "relaxed_in": "r²SCAN", "starting_structure": "a calculated one from the Alexandria database"}, "ground_state": {"method": "r²SCAN", "program": "our DFT code", "energy_above_hull_meV_per_atom": 79, "magnetic_order": "none"}, "notes_on_the_results": {"notes": ["Within 1.5 eV of the Fermi level the density of states, per eV and atom and averaged over about 0.1 eV, is highest (0.38) at the lower end of that range. Within 1.5 eV of the Fermi level it is lowest (0.16) at +1.10 eV.", "The rest of the states lies in shells that aren't named, such as most elements' outer s, or in no orbital, as between the atoms. At the Fermi level it is so large that the named shells are a poor description. Most metals' empty p shells aren't projected on, so their neighbours' counts and shares take in part of that weight."]}, "run_times": {"this_property": ["Our DFT code, r²SCAN single point with density of states (15 atoms, 7×7×7 k-mesh, 12×12×12 k-mesh for the density of states): 91 s on 16 vCPUs (Intel Xeon)."]}}